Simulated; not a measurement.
{"formula": "CaNi(SeO4)2", "space_group": "R-3", "property": "effective masses", "method": {"name": "r²SCAN+U without spin–orbit coupling or phonons, as the bare bands' conductivity masses, averaged over each edge's carriers at 300 K", "program": "The DFT code and BoltzTraP2 26.3.1"}, "notes": ["A carrier's mass is the harmonic mean over directions.", "The distance to the next band is the least at one k-point, among the states within 0.1 eV of the edge.", "A density-of-states mass is that of one band with both spins which would hold as many carriers.", "The moments are held in their order, which a real crystal may have lost at 300 K. Another order, even of nearly the same energy, can halve or double a heavy mass.", "These masses can depend strongly on the U, and with the same U two codes differed by a quarter in one of our tests. Real carriers in such a crystal may hop as small polarons, which are left out.", "Coordinates of k are in the reciprocal axes of the conventional cell.", "The remaining notes are on the crystal's structure and ground state.", "In our tests on oxides of divalent Mn or Ni, the gap in r²SCAN with a U was mostly too narrow, by up to 1.8 eV.", "r²SCAN+U can choose the wrong magnetic order, or give one to a crystal that really has none."], "caution": "Some of these results are doubtful; see the notes after them.", "structure": {"cell": {"a": 4.87, "c": 21.099}, "sites": [["Ca", "3a", 0, 0, 0], ["Ni", "3b", 0, 0, 0.5], ["Se", "6c", 0, 0, 0.2465], ["O", "6c", 0, 0, 0.3246], ["O", "18f", 0.0046, 0.3282, 0.7748]], "relaxed_in": "r²SCAN+U (U = 2.4 eV on Ni)", "starting_structure": "a calculated one from the Alexandria database"}, "values": {"electron_mass_mₑ": 0.5, "electron_masses_by_direction_mₑ": {"in the ab plane": 0.47, "along c": 0.59}, "electron_density_of_states_mass_mₑ": 0.32, "effective_density_of_conduction_states_at_300_K_per_cm3": 4.6e+18, "conduction_bottom_at": "Γ", "distance_to_the_next_conduction_band_of_its_spin_eV": 0.72, "distance_to_the_conduction_bottom_of_the_other_spin_eV": 0.07, "hole_mass_mₑ": 4.1, "hole_masses_by_direction_mₑ": {"in the ab plane": 3.1, "along c": 12}, "hole_density_of_states_mass_mₑ": 6.0, "effective_density_of_valence_states_at_300_K_per_cm3": 3.7e+20, "valence_top_at": "zone-boundary point k = (0.5, 0, 0.5)", "distance_to_the_next_valence_band_of_its_spin_eV": 0.07, "distance_to_the_valence_top_of_the_other_spin_eV": 0.21}, "ground_state": {"method": "r²SCAN+U", "program": "dft", "energy_above_hull_meV_per_atom": 91, "magnetic_order": "ferromagnetic", "kind_of_order_is_decided_in_this_method": false}, "notes_on_the_results": {"notes": ["The remaining notes are on the crystal's structure and ground state.", "The magnetic order is undecided, since the lowest states are too close to rank with confidence.", "The gap depends on the order: in r²SCAN+U and on the same k-points, another state, with opposed spins and no net moment, has a gap that is 0.06 eV wider."], "on_the_method": {"known_error": "We have no test on magnets or on bands as narrow as its holes', whose masses depend strongly on the functional and the U, and whose real carriers often hop as small polarons."}}, "run_times": {"this_property": ["r²SCAN+U single point with band energies, 6 runs (12 atoms, 256 k-points, spin-polarised): from 12 s (bands at 68 k-points) to 36 s (bands at 320 k-points) on 16 vCPUs (AMD EPYC), summing to 2.2 min.", "BoltzTraP2, band interpolation and Boltzmann transport (12 atoms, 8 bands, 609 irreducible k-points): 43 s on 4 vCPUs (AMD EPYC).", "Together these used 38 vCPU-minutes."]}}